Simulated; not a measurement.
{"formula": "Ir4Zn3Ga", "space_group": "I4/mmm", "property": "orbital make-up of the electronic states", "method": {"name": "r²SCAN, with Löwdin's projections of the states", "program": "our DFT code", "known_error": "In our tests on 61 crystals, our DFT code and VASP agreed within 0.05 eV on a centre and 1 point on a share nine times in ten, but another choice of orbitals often changes a share by 10 to 60% of itself, and typically moves a centre by 0.1 eV, or by 0.3 for an early metal's d and 0.7 for a metal's p."}, "notes": ["Our DFT code projects the states on free atoms' orbitals, made orthogonal by Löwdin's method, and our own script averages over energy, so counts and shares are approximate.", "A shell's centre is the mean energy of the middle 80% of its filled states, over all its element's atoms, and its marks are the means around their 10% and 90% points. Its count includes its share of the bonds, so a formally empty shell has one too.", "In our tests against measurement (in arXiv:1505.05245 and arXiv:2007.11150), r²SCAN put the d states of Zn and Cd 1.6 to 3.2 eV too high.", "Energies are from the Fermi level, and states are counted down to −12 eV, or −17 for Zn 3d, Ga 4s and Ga 4p. A shell may have gaps between its marks, so its centre is a mean and needn't be a level. Weight in a distant band can pull a mark far out, and the centre too.", "Densities of states are of both spins, and are converged to about 5%, except beside narrow peaks and in dips. Those at the Fermi level are averaged over about 0.1 eV, so beside a steep edge they take in its tail.", "The rest of the states lies in shells that aren't named, such as most elements' outer s, or in no orbital, as between the atoms. Most metals' empty p shells aren't projected on, so their neighbours' counts and shares take in part of that weight.", "These states are calculated without spin–orbit coupling, which would split Ir 5d."], "values": {"filled_shells": {"Ir 5d": {"electrons_per_atom": 8.3, "centre_eV": -2.43, "lower_mark_eV": -5.6, "upper_mark_eV": -0.5}, "Zn 3d": {"electrons_per_atom": 9.9, "centre_eV": -6.9, "lower_mark_eV": -7.4, "upper_mark_eV": -5.6}, "Ga 4s": {"electrons_per_atom": 1.2, "centre_eV": -7.73, "lower_mark_eV": -9.9, "upper_mark_eV": -3.5}, "Ga 4p": {"electrons_per_atom": 2.5, "centre_eV": -4.53, "lower_mark_eV": -7.9, "upper_mark_eV": -1.4}}, "states_at_the_fermi_level_per_eV_per_atom": 0.36, "mean_states_per_eV_per_atom_in_ranges_from_the_fermi_level": {"−1.5 to 0 eV": 1.04, "−0.3 to 0 eV": 0.66, "0 to 0.3 eV": 0.29, "0 to 1.5 eV": 0.2}, "shares_at_the_fermi_level_percent": {"Ir 5d": 72, "Ga 4p": 6, "Zn 3d": 3, "Ga 4s": 1, "the rest": 18}, "states_at_the_fermi_level_per_eV_per_atom_of_its_element": {"Ir 5d": 0.52, "Zn 3d": 0.028, "Ga 4s": 0.035, "Ga 4p": 0.17}}, "structure": {"cell": {"a": 4.251, "c": 12.018}, "sites": [["Ir", "8g", 0, 0.5, 0.1241], ["Zn", "2a", 0, 0, 0], ["Zn", "4e", 0, 0, 0.2483], ["Ga", "2b", 0, 0, 0.5]], "relaxed_in": "r²SCAN", "starting_structure": "a calculated one from the Alexandria database"}, "ground_state": {"method": "r²SCAN", "program": "our DFT code", "energy_above_hull_meV_per_atom": 24, "magnetic_order": "none"}, "notes_on_the_results": {"notes": ["Within 1.5 eV of the Fermi level the density of states, per eV and atom and averaged over about 0.1 eV, is highest (1.33) at −0.65 eV. It stays above half of that from −2.48 to −0.18 eV, which reaches beyond those 1.5 eV. Within 1.5 eV of the Fermi level it is lowest (0.13) at +1.35 eV.", "The remaining notes are on the crystal's structure and ground state.", "Spin–orbit coupling takes the ground state's density of states at the Fermi level from 0.36 to 0.44 per eV per atom."]}, "run_times": {"this_property": ["Our DFT code, r²SCAN single point with density of states (8 atoms, 9×9×9 k-mesh, 16×16×16 k-mesh for the density of states): 21 s on 16 vCPUs (AMD EPYC)."]}}